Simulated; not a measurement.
{"series": "A free film of a compound in the phase polar orthorhombic (Pca2₁) with (011) faces, 8 layers of cations thick, at its crystal's own lattice, with 2 × (OH⁻ added on the polarisation's positive face and H⁺ added on its negative one) in the cell", "what_changes": "the compound", "about": "These values are gathered from the members' own records, and the series may have further members that aren't given here. A pair of members is compared in the methods that have both. The methods disagree on it if two put it in opposite orders, each by more than any stated margin, and it's otherwise too close to tell if one is within that margin. Signs are counted likewise. A percentage is null where the mean size is within the margin. Agreement between methods doesn't show that they're right.", "quantities": [{"quantity": "the film's energy over the compound's usual crystal, against free H2O at 0 K, in meV per cation", "methods_and_checks": ["Single points, in VASP unless another code is named, on r²SCAN+rVV10 structures that the learned potential PET-MAD searched, at 0 K with static nuclei. One-shot HSE06 is HSE06's energy and levels on r²SCAN+rVV10's orbitals, without self-consistency. It hasn't been checked against measurements. A search with twice the effort, from another seed, found a lower form, by over 0.02 J/m², in 3 of 34 films with an ending or moved ions that keep their phase. The largest gain was 0.09 J/m², or 8% of their mean surface energy. The records give the forms so found, but a film with no such start may have missed as much."], "members": [{"member": "HfO2", "note": "A film that we count as having left this phase is 0.10 J/m² lower in r²SCAN+rVV10. Its faces have over 11 μC/cm² of uncancelled charge. Any faces with which it leaves its phase are passed over, so its faces needn't be those that it has at other thicknesses. The bare film that its change counts from is only metastable, 0.36 J/m² over one that has left the phase, in r²SCAN+rVV10. It seems to have split into two opposed polar domains, so no shift is given.", "r²SCAN+rVV10": 418.6, "r²SCAN": 393.3, "PBEsol": 361.7, "LDA": 356.2, "one-shot HSE06": 399.7, "HSE06": 399.3}, {"member": "ZrO2", "note": "A film that we count as having left this phase is 0.02 J/m² lower in r²SCAN+rVV10. Its faces have over 11 μC/cm² of uncancelled charge. The bare film that its change counts from is only metastable, 0.37 J/m² over one that has left the phase, in r²SCAN+rVV10. It seems to have split into two opposed polar domains, so no shift is given.", "r²SCAN+rVV10": 362.6, "r²SCAN": 338.5, "PBEsol": 317.9, "LDA": 312.3, "one-shot HSE06": 356.9, "HSE06": 356.5}, {"member": "Hf0.5Zr0.5O2", "note": "A film that we count as having left this phase is 0.06 J/m² lower in r²SCAN+rVV10. Its faces have over 11 μC/cm² of uncancelled charge. The bare film that its change counts from is only metastable, 0.35 J/m² over one that has left the phase, in r²SCAN+rVV10. It seems to have split into two opposed polar domains, so no shift is given.", "r²SCAN+rVV10": 388.5, "r²SCAN": 364.0, "PBEsol": 336.1, "LDA": 329.1, "one-shot HSE06": 377.0, "HSE06": 376.8}], "agreement": {"margin": 3.0, "all methods": {"on_each_member's_sign": {"agree": 3, "disagree": 0}, "on_each_pair's_order": {"agree": 3, "disagree": 0}}, "r²SCAN against r²SCAN+rVV10": {"on_each_member's_sign": {"agree": 3, "disagree": 0}, "on_each_pair's_order": {"agree": 3, "disagree": 0}, "mean_difference": -24.6, "mean_absolute_difference_as_percent_of_the_mean_size": 6.3, "mean_absolute_difference_in_changes_between_members_as_percent_of_their_mean_size": 2.1}, "PBEsol against r²SCAN+rVV10": {"on_each_member's_sign": {"agree": 3, "disagree": 0}, "on_each_pair's_order": {"agree": 3, "disagree": 0}, "mean_difference": -51.3, "mean_absolute_difference_as_percent_of_the_mean_size": 13.2, "mean_absolute_difference_in_changes_between_members_as_percent_of_their_mean_size": 21.8}, "LDA against r²SCAN+rVV10": {"on_each_member's_sign": {"agree": 3, "disagree": 0}, "on_each_pair's_order": {"agree": 3, "disagree": 0}, "mean_difference": -57.4, "mean_absolute_difference_as_percent_of_the_mean_size": 14.7, "mean_absolute_difference_in_changes_between_members_as_percent_of_their_mean_size": 21.6}, "one-shot HSE06 against r²SCAN+rVV10": {"on_each_member's_sign": {"agree": 3, "disagree": 0}, "on_each_pair's_order": {"agree": 3, "disagree": 0}, "mean_difference": -12.0, "mean_absolute_difference_as_percent_of_the_mean_size": 3.1, "mean_absolute_difference_in_changes_between_members_as_percent_of_their_mean_size": 23.6}, "HSE06 against r²SCAN+rVV10": {"on_each_member's_sign": {"agree": 3, "disagree": 0}, "on_each_pair's_order": {"agree": 3, "disagree": 0}, "mean_difference": -12.4, "mean_absolute_difference_as_percent_of_the_mean_size": 3.2, "mean_absolute_difference_in_changes_between_members_as_percent_of_their_mean_size": 23.6}}}, {"quantity": "the film's gap, in eV", "methods_and_checks": ["Single points, in VASP unless another code is named, on r²SCAN+rVV10 structures that the learned potential PET-MAD searched, at 0 K with static nuclei. One-shot HSE06 is HSE06's energy and levels on r²SCAN+rVV10's orbitals, without self-consistency. The crystals' ionisation energies in HSE06, one-shot or self-consistent, against 9 from photoemission on oxides and GaN: 7% off on average (our mark is 10%), and 3 are too large in size; the changes between them are 71% off (mark 50%), and 24 of 27 go the right way. This missed our marks. A search with twice the effort, from another seed, found a lower form, by over 0.02 J/m², in 3 of 34 films with an ending or moved ions that keep their phase. The largest gain was 0.09 J/m², or 8% of their mean surface energy. The records give the forms so found, but a film with no such start may have missed as much. With hydrogen on the faces, the levels depend on which of several nearly tied arrangements is lowest. In 33 of our first 94 watered films with several forms, those within 0.1 eV of each other differed by over 0.5 eV in the vacuum's step, and by up to 1.9 eV, or 30% of an ionisation energy. One-shot gaps are wider than self-consistent ones by 10% in TiO2, 32% in CeO2, and within 5% of them in our other compounds that had both."], "members": [{"member": "HfO2", "note": "A film that we count as having left this phase is 0.10 J/m² lower in r²SCAN+rVV10. Its faces have over 11 μC/cm² of uncancelled charge. Any faces with which it leaves its phase are passed over, so its faces needn't be those that it has at other thicknesses. The bare film that its change counts from is only metastable, 0.36 J/m² over one that has left the phase, in r²SCAN+rVV10. It seems to have split into two opposed polar domains, so no shift is given.", "r²SCAN+rVV10": 4.16, "one-shot HSE06": 5.03, "HSE06": 4.84}, {"member": "ZrO2", "note": "A film that we count as having left this phase is 0.02 J/m² lower in r²SCAN+rVV10. Its faces have over 11 μC/cm² of uncancelled charge. The bare film that its change counts from is only metastable, 0.37 J/m² over one that has left the phase, in r²SCAN+rVV10. It seems to have split into two opposed polar domains, so no shift is given.", "r²SCAN+rVV10": 3.79, "one-shot HSE06": 4.92, "HSE06": 4.67}, {"member": "Hf0.5Zr0.5O2", "note": "A film that we count as having left this phase is 0.06 J/m² lower in r²SCAN+rVV10. Its faces have over 11 μC/cm² of uncancelled charge. The bare film that its change counts from is only metastable, 0.35 J/m² over one that has left the phase, in r²SCAN+rVV10. It seems to have split into two opposed polar domains, so no shift is given.", "r²SCAN+rVV10": 3.87, "one-shot HSE06": 4.87, "HSE06": 4.61}], "agreement": {"margin": 0.05, "all methods": {"on_each_member's_sign": {"agree": 3, "disagree": 0}, "on_each_pair's_order": {"agree": 2, "disagree": 1}}, "one-shot HSE06 against r²SCAN+rVV10": {"on_each_member's_sign": {"agree": 3, "disagree": 0}, "on_each_pair's_order": {"agree": 2, "disagree": 0, "too_close_to_tell": 1}, "mean_difference": 1.0, "mean_absolute_difference_as_percent_of_the_mean_size": 25.4, "mean_absolute_difference_in_changes_between_members_as_percent_of_their_mean_size": 70.3}, "HSE06 against r²SCAN+rVV10": {"on_each_member's_sign": {"agree": 3, "disagree": 0}, "on_each_pair's_order": {"agree": 2, "disagree": 1}, "mean_difference": 0.767, "mean_absolute_difference_as_percent_of_the_mean_size": 19.5, "mean_absolute_difference_in_changes_between_members_as_percent_of_their_mean_size": 54.1}}}, {"quantity": "the energy of the change from the bare film, against free H2O at 0 K, in eV for each pair of charges", "methods_and_checks": ["Single points, in VASP unless another code is named, on r²SCAN+rVV10 structures that the learned potential PET-MAD searched, at 0 K with static nuclei. One-shot HSE06 is HSE06's energy and levels on r²SCAN+rVV10's orbitals, without self-consistency. It hasn't been checked against measurements. A search with twice the effort, from another seed, found a lower form, by over 0.02 J/m², in 3 of 34 films with an ending or moved ions that keep their phase. The largest gain was 0.09 J/m², or 8% of their mean surface energy. The records give the forms so found, but a film with no such start may have missed as much."], "members": [{"member": "HfO2", "note": "A film that we count as having left this phase is 0.10 J/m² lower in r²SCAN+rVV10. Its faces have over 11 μC/cm² of uncancelled charge. Any faces with which it leaves its phase are passed over, so its faces needn't be those that it has at other thicknesses. The bare film that its change counts from is only metastable, 0.36 J/m² over one that has left the phase, in r²SCAN+rVV10. It seems to have split into two opposed polar domains, so no shift is given.", "r²SCAN+rVV10": -2.007, "r²SCAN": -1.723, "PBEsol": -1.65, "LDA": -2.128, "one-shot HSE06": -1.389, "HSE06": -1.379}, {"member": "ZrO2", "note": "A film that we count as having left this phase is 0.02 J/m² lower in r²SCAN+rVV10. Its faces have over 11 μC/cm² of uncancelled charge. The bare film that its change counts from is only metastable, 0.37 J/m² over one that has left the phase, in r²SCAN+rVV10. It seems to have split into two opposed polar domains, so no shift is given.", "r²SCAN+rVV10": -1.952, "r²SCAN": -1.683, "PBEsol": -1.59, "LDA": -2.078, "one-shot HSE06": -1.345, "HSE06": -1.346}, {"member": "Hf0.5Zr0.5O2", "note": "A film that we count as having left this phase is 0.06 J/m² lower in r²SCAN+rVV10. Its faces have over 11 μC/cm² of uncancelled charge. The bare film that its change counts from is only metastable, 0.35 J/m² over one that has left the phase, in r²SCAN+rVV10. It seems to have split into two opposed polar domains, so no shift is given.", "r²SCAN+rVV10": -1.962, "r²SCAN": -1.683, "PBEsol": -1.618, "LDA": -2.107, "one-shot HSE06": -1.339, "HSE06": -1.334}], "agreement": {"margin": 0.03, "all methods": {"on_each_member's_sign": {"agree": 3, "disagree": 0}, "on_each_pair's_order": {"agree": 1, "disagree": 0, "too_close_to_tell": 2}}, "r²SCAN against r²SCAN+rVV10": {"on_each_member's_sign": {"agree": 3, "disagree": 0}, "on_each_pair's_order": {"agree": 2, "disagree": 0, "too_close_to_tell": 1}, "mean_difference": 0.277, "mean_absolute_difference_as_percent_of_the_mean_size": 14.1, "mean_absolute_difference_in_changes_between_members_as_percent_of_their_mean_size": 27.3}, "PBEsol against r²SCAN+rVV10": {"on_each_member's_sign": {"agree": 3, "disagree": 0}, "on_each_pair's_order": {"agree": 2, "disagree": 0, "too_close_to_tell": 1}, "mean_difference": 0.354, "mean_absolute_difference_as_percent_of_the_mean_size": 18.0, "mean_absolute_difference_in_changes_between_members_as_percent_of_their_mean_size": 32.7}, "LDA against r²SCAN+rVV10": {"on_each_member's_sign": {"agree": 3, "disagree": 0}, "on_each_pair's_order": {"agree": 1, "disagree": 0, "too_close_to_tell": 2}, "mean_difference": -0.131, "mean_absolute_difference_as_percent_of_the_mean_size": 6.6, "mean_absolute_difference_in_changes_between_members_as_percent_of_their_mean_size": 43.6}, "one-shot HSE06 against r²SCAN+rVV10": {"on_each_member's_sign": {"agree": 3, "disagree": 0}, "on_each_pair's_order": {"agree": 2, "disagree": 0, "too_close_to_tell": 1}, "mean_difference": 0.616, "mean_absolute_difference_as_percent_of_the_mean_size": 31.2, "mean_absolute_difference_in_changes_between_members_as_percent_of_their_mean_size": 29.1}, "HSE06 against r²SCAN+rVV10": {"on_each_member's_sign": {"agree": 3, "disagree": 0}, "on_each_pair's_order": {"agree": 2, "disagree": 0, "too_close_to_tell": 1}, "mean_difference": 0.621, "mean_absolute_difference_as_percent_of_the_mean_size": 31.4, "mean_absolute_difference_in_changes_between_members_as_percent_of_their_mean_size": 40.0}}}, {"quantity": "the vacuum's level beside the polarisation's negative face, over that beside its positive one, in eV", "methods_and_checks": ["Single points, in VASP unless another code is named, on r²SCAN+rVV10 structures that the learned potential PET-MAD searched, at 0 K with static nuclei. One-shot HSE06 is HSE06's energy and levels on r²SCAN+rVV10's orbitals, without self-consistency. It hasn't been checked against measurements. A search with twice the effort, from another seed, found a lower form, by over 0.02 J/m², in 3 of 34 films with an ending or moved ions that keep their phase. The largest gain was 0.09 J/m², or 8% of their mean surface energy. The records give the forms so found, but a film with no such start may have missed as much. With hydrogen on the faces, the levels depend on which of several nearly tied arrangements is lowest. In 33 of our first 94 watered films with several forms, those within 0.1 eV of each other differed by over 0.5 eV in the vacuum's step, and by up to 1.9 eV, or 30% of an ionisation energy."], "members": [{"member": "HfO2", "note": "A film that we count as having left this phase is 0.10 J/m² lower in r²SCAN+rVV10. Its faces have over 11 μC/cm² of uncancelled charge. Any faces with which it leaves its phase are passed over, so its faces needn't be those that it has at other thicknesses. The bare film that its change counts from is only metastable, 0.36 J/m² over one that has left the phase, in r²SCAN+rVV10. It seems to have split into two opposed polar domains, so no shift is given.", "r²SCAN+rVV10": -0.7, "r²SCAN": -0.71, "PBEsol": -0.66, "LDA": -0.67}, {"member": "ZrO2", "note": "A film that we count as having left this phase is 0.02 J/m² lower in r²SCAN+rVV10. Its faces have over 11 μC/cm² of uncancelled charge. The bare film that its change counts from is only metastable, 0.37 J/m² over one that has left the phase, in r²SCAN+rVV10. It seems to have split into two opposed polar domains, so no shift is given.", "r²SCAN+rVV10": -0.56, "r²SCAN": -0.56, "PBEsol": -0.51, "LDA": -0.51}, {"member": "Hf0.5Zr0.5O2", "note": "A film that we count as having left this phase is 0.06 J/m² lower in r²SCAN+rVV10. Its faces have over 11 μC/cm² of uncancelled charge. The bare film that its change counts from is only metastable, 0.35 J/m² over one that has left the phase, in r²SCAN+rVV10. It seems to have split into two opposed polar domains, so no shift is given.", "r²SCAN+rVV10": -0.85, "r²SCAN": -0.85, "PBEsol": -0.8, "LDA": -0.8}], "agreement": {"margin": 0.05, "all methods": {"on_each_member's_sign": {"agree": 3, "disagree": 0}, "on_each_pair's_order": {"agree": 3, "disagree": 0}}, "r²SCAN against r²SCAN+rVV10": {"on_each_member's_sign": {"agree": 3, "disagree": 0}, "on_each_pair's_order": {"agree": 3, "disagree": 0}, "mean_difference": -0.00333, "mean_absolute_difference_as_percent_of_the_mean_size": 0.5, "mean_absolute_difference_in_changes_between_members_as_percent_of_their_mean_size": 3.4}, "PBEsol against r²SCAN+rVV10": {"on_each_member's_sign": {"agree": 3, "disagree": 0}, "on_each_pair's_order": {"agree": 3, "disagree": 0}, "mean_difference": 0.0467, "mean_absolute_difference_as_percent_of_the_mean_size": 6.6, "mean_absolute_difference_in_changes_between_members_as_percent_of_their_mean_size": 3.4}, "LDA against r²SCAN+rVV10": {"on_each_member's_sign": {"agree": 3, "disagree": 0}, "on_each_pair's_order": {"agree": 3, "disagree": 0}, "mean_difference": 0.0433, "mean_absolute_difference_as_percent_of_the_mean_size": 6.2, "mean_absolute_difference_in_changes_between_members_as_percent_of_their_mean_size": 6.9}}}]}